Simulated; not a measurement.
{"formula": "EuAu2Si2", "space_group": "I4/mmm", "property": "altermagnetism and spin splitting", "method": {"name": "r²SCAN", "program": "dft", "known_error": "Its classing of a given order agreed with a second analysis for all 137 antiferromagnets in our tests, so it is as sure as the calculated order and structure."}, "notes": ["These values belong to the calculated collinear order, which may well not be the real one, and another order would have others.", "In the calculated order, spins are opposed in half of the Eu–Eu pairs at 4.35 Å and in half at 5.93 Å. The real crystal's pattern can be another.", "The values leave out spin–orbit coupling.", "The remaining notes are on the crystal's structure and ground state.", "r²SCAN puts Eu's filled 4f levels too high, which narrows the gap of a compound of divalent Eu or closes it, and its volume can be 5% too small.", "r²SCAN can choose the wrong magnetic order in a metal."], "structure": {"cell": {"a": 4.353, "c": 10.139}, "sites": [["Eu", "2a", 0, 0, 0], ["Au", "4d", 0, 0.5, 0.25], ["Si", "4e", 0, 0, 0.385]], "relaxed_in": "r²SCAN", "starting_structure": "a measured one from the Crystallography Open Database"}, "values": {"is_altermagnet": false, "largest_spin_moment_within_a_sphere_μB": 6.76}, "ground_state": {"method": "r²SCAN", "program": "dft", "energy_above_hull_meV_per_atom": 0, "magnetic_order": "antiferromagnetic"}, "notes_on_the_results": {"notes": ["It isn't an altermagnet, since a translation takes one spin's atoms to the other's, which makes the two spins' bands the same at every k-point. None of the orders that were searched is one.", "The remaining notes are on the crystal's structure and ground state.", "Spin–orbit coupling takes the ground state's density of states at the Fermi level from 0.47 to 0.58 per eV per atom."]}}